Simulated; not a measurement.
{"formula": "La2Pt3Cu", "space_group": "Fmmm", "property": "plasma frequency and Fermi velocity", "method": {"name": "r²SCAN", "program": "The DFT code and BoltzTraP2 26.3.1", "known_error": "In our tests on 28 metals, its plasma frequencies missed the measured ones by 13% in the median and were mostly too high, most of all in the magnets Fe and FeSn, at 1.7 and 2.6 times the measured."}, "notes": ["BoltzTraP2 interpolated the bands from 2357 irreducible k-points. The sums over the Fermi surface are at 300 K, without spin–orbit coupling. The plasma frequency is Drude's, unscreened. All electrons are taken to have one mean free path λ, which isn't calculated. Correlations that make electrons heavier are left out."], "values": {"plasma_frequency_eV": 3.16, "rms_fermi_velocity_1e5_m_per_s": 3.7, "resistivity_times_mean_free_path_1e-16_ohm_m2": 20.5, "lowest_plasma_frequency_eV": 3.07, "highest_plasma_frequency_eV": 3.31, "resistivity_times_mean_free_path_along_best_axis_1e-16_ohm_m2": 17.5, "resistivity_times_mean_free_path_along_worst_axis_1e-16_ohm_m2": 25.4}, "structure": {"cell": {"a": 7.821, "b": 8.755, "c": 15.567}, "sites": [["La", "8f", 0.25, 0.25, 0.25], ["La", "8g", 0.249, 0, 0], ["Pt", "8i", 0, 0, 0.1743], ["Pt", "16m", 0, 0.2428, 0.415], ["Cu", "8i", 0, 0, 0.3335]], "relaxed_in": "r²SCAN", "starting_structure": "a calculated one from the Alexandria database"}, "ground_state": {"method": "r²SCAN", "program": "dft", "energy_above_hull_meV_per_atom": 60, "magnetic_order": "none"}, "notes_on_the_results": {"notes": ["The plasma frequency is 3.31 eV along c, 3.09 along b and 3.07 along a, with a root mean square of 3.16. On their own k-mesh, these sums have 0.62 states per eV and atom at the Fermi level.", "The resistivity times λ is 17.5 × 10⁻¹⁶ Ω m² along c, 20.0 along b and 25.4 along a, with a harmonic mean of 20.5."]}, "run_times": {"this_property": ["r²SCAN single point with band energies, 11 runs (12 atoms, 189 k-points): from 8 s (bands at 56 k-points) to 97 s (bands at 861 k-points) on 16 vCPUs, summing to 8.4 min.", "BoltzTraP2, band interpolation and Boltzmann transport, 5 runs (12 atoms, 6 bands): from 3 s (56 irreducible k-points) to 42 s (2,357 irreducible k-points) on 4 vCPUs (AMD EPYC), summing to 61 s.", "Together these used 2.3 vCPU-hours."]}}